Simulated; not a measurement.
{"material": "amorphous Ga₂Si₂O₇ on monolayer WSe₂", "family": "amorphous insulators on monolayer channels", "design": {"channel": "WSe2", "host": "Ga", "guest": "Si", "share": 0.5, "nitrogen": 0}, "what": "one periodic stack of amorphous Ga₂Si₂O₇ and monolayer WSe₂, with two interfaces", "formula": "Ga26W12H8O95Se24Si26", "method": "A stack is periodic, with one perfect trigonal prismatic sheet of 12 formula units between the two faces of a film of the insulator. The film was melted and quenched alone by the learned potential PET-MAD, with every mass set to 25 u, and four hydrogens on each face, which extra anions balance (two H₂O in an oxide). Restraints kept it within 21 Å, the anions apart, and each hydrogen on an anion near its face. That potential, with D3's dispersion, laid the sheet on the film and set the stack's height. Then r²SCAN+rVV10 relaxed its atoms for up to about eight steps at Γ, and r²SCAN at one other k-point lined up the sheet and the film's middle by the potentials at their atoms. The insulator's edges are medians over 6 cells of the glass alone, which PET-MAD quenched and r²SCAN relaxed. They are from PBE0 with 1/ε∞ of exact exchange, in one snapshot of PET-MAD's zero-point and 300 K vibrations. The sheet is cut from the 2H crystal, as r²SCAN+rVV10 relaxes that. Its edges are the free sheet's in HSE06, each moved as spin–orbit coupling moves r²SCAN's. The code is our DFT code, but for the crystal, the spin–orbit shifts and the glass's ε∞, which are VASP's.", "check_against_measurements": {"summary": "This method failed its check, against 20 barriers for holes by photoemission on MoS₂ and WS₂ of one or more layers. A change of insulator was 1.31 eV off (root mean square), where 0.5 was allowed and predicting no change gives 1.28. The values were 1.0 eV off, and the worst, one each of TiO₂ and ZnO, 2.5 eV. Three changes of channel on silica were 0.95 eV off, against 0.57. Six conduction edges by internal photoemission were from 0.4 eV too low to 1.4 eV too high. These figures are from before hydrogen was tethered to the anions in the melt. The channel's gap, which the barrier for electrons subtracts, is unchecked, as are the density, the permittivity and the bonds.", "properties": {}}, "caveats": ["The barriers rest on the dipoles of the film's faces, which the potential and the assumed amount of hydrogen set, and the standard errors leave that out. The potential feels no long-range field, and nothing keeps a film unpolarised. So a stack's barriers are for the film's middle, between faces whose own can differ by 2 eV. An insulator that is grown on a sheet may meet it quite differently, and its screening of the sheet's gap isn't included.", "A stack has a gap if r²SCAN gives it over 0.3 eV at its one k-point. The others are averaged in, and the mean is unsound if they are the majority.", "By our own rule, a cell is partly crystallised if its cations' strongest Bragg peak is over half a perfect crystal's. Glassy ones have 0.15 to 0.4 of it, and some lie between.", "The hybrid's gaps of these glasses can miss those of real films by about 2 eV either way. Silica's is 9.9 eV against a measured 8.9 (Afanas'ev and Stesmans, 2000).", "The quick quench leaves defects in some films, such as molecules of water, or silicon with under four anions."], "against_photoemission": "This very pair wasn't compared. In the check's SiO₂ on multilayer WSe₂, the insulator's conduction edge over the channel's valence edge is 0.41 eV below one group's measured value. This design may miss by another amount.", "this_stack": {"electron_barrier_ev": 0.16, "hole_barrier_ev": 4.915, "r2scan_gap_at_one_k_point_ev": 1.553}, "mean_of_all_stacks": {"electron_barrier_ev": 0.275, "hole_barrier_ev": 4.8, "percent_with_a_gap": 100.0}, "partly_crystallised": false, "strongest_bragg_peak_of_the_cations": 0.239, "closest_pair_across_without_hydrogen": {"atoms": "Se–O", "angstrom": 2.95}, "hydrogens_on_no_anion": 0, "oxygens_with_two_or_more_hydrogens": 1, "silicons_with_under_four_anions": 0, "quench_ps": 14.7, "structure_from_learned_potential": {"lattice_angstrom": [[11.424, 0.0, 0.0], [-5.712, 9.894, 0.0], [0.0, 0.0, 26.978]], "sites_fractional": [["W", 0.1629, 0.6411, 0.0608], ["Se", 0.8273, 0.3064, 0.9988], ["Se", 0.8299, 0.3075, 0.1216], ["W", 0.328, 0.9731, 0.0618], ["Se", 0.9956, 0.6413, 0.9992], ["Se", 0.9946, 0.6396, 0.1216], ["W", 0.1619, 0.1411, 0.061], ["Se", 0.8297, 0.8071, 0.9997], ["Se", 0.8283, 0.8074, 0.1227], ["W", 0.3279, 0.4738, 0.0609], ["Se", 0.9956, 0.14, 0.9987], ["Se", 0.9949, 0.1415, 0.1224], ["W", 0.4941, 0.8066, 0.0609], ["Se", 0.1619, 0.4744, 0.9991], ["Se", 0.1611, 0.4734, 0.1224], ["W", 0.4945, 0.3063, 0.0611], ["Se", 0.1629, 0.9747, 0.9996], ["Se", 0.1616, 0.975, 0.1232], ["W", 0.6619, 0.6414, 0.0607], ["Se", 0.3291, 0.3071, 0.9992], ["Se", 0.3286, 0.3078, 0.1228], ["W", 0.8289, 0.9738, 0.0608], ["Se", 0.4947, 0.6408, 0.9993], ["Se", 0.4949, 0.6404, 0.1225], ["W", 0.6616, 0.1397, 0.0613], ["Se", 0.3286, 0.8083, 0.9992], ["Se", 0.3285, 0.8065, 0.1231], ["W", 0.828, 0.4734, 0.0604], ["Se", 0.4941, 0.138, 0.0007], ["Se", 0.4956, 0.1409, 0.1231], ["W", 0.9959, 0.8084, 0.0611], ["Se", 0.6609, 0.4734, 0.9993], ["Se", 0.6616, 0.4748, 0.1217], ["W", 0.9954, 0.307, 0.0602], ["Se", 0.6616, 0.9734, 0.9992], ["Se", 0.6612, 0.9724, 0.1222], ["O", 0.7261, 0.7959, 0.4073], ["O", 0.6403, 0.792, 0.6275], ["O", 0.4034, 0.2515, 0.7188], ["O", 0.0172, 0.6062, 0.8477], ["O", 0.7773, 0.3997, 0.4921], ["Ga", 0.6342, 0.7416, 0.4684], ["O", 0.8572, 0.356, 0.811], ["Ga", 0.3913, 0.4697, 0.8532], ["O", 0.2788, 0.6854, 0.7033], ["O", 0.5615, 0.2884, 0.8145], ["Si", 0.4376, 0.6853, 0.2851], ["Si", 0.0997, 0.3575, 0.6549], ["Si", 0.4156, 0.8639, 0.5687], ["O", 0.3474, 0.2953, 0.8545], ["O", 0.0394, 0.5715, 0.2937], ["O", 0.6079, 0.5476, 0.3569], ["Ga", 0.7166, 0.2523, 0.2581], ["O", 0.1365, 0.3629, 0.4325], ["Ga", 0.909, 0.5064, 0.3428], ["O", 0.8982, 0.7887, 0.6194], ["O", 0.5418, 0.4563, 0.5544], ["O", 0.2792, 0.6118, 0.2691], ["O", 0.5009, 0.3355, 0.4671], ["O", 0.7956, 0.33, 0.3188], ["O", 0.3119, 0.7875, 0.5247], ["O", 0.8509, 0.0931, 0.8435], ["O", 0.9279, 0.0678, 0.2545], ["O", 0.7976, 0.7176, 0.7134], ["O", 0.8818, 0.6556, 0.3355], ["Si", 0.2455, 0.1394, 0.7271], ["O", 0.5618, 0.8521, 0.4466], ["Ga", 0.9067, 0.9813, 0.859], ["Si", 0.0699, 0.9532, 0.4651], ["O", 0.1029, 0.4977, 0.6423], ["O", 0.0504, 0.1995, 0.3505], ["O", 0.5092, 0.8097, 0.2454], ["Ga", 0.1751, 0.9793, 0.8212], ["O", 0.5615, 0.4366, 0.653], ["O", 0.4809, 0.5698, 0.2797], ["Si", 0.1328, 0.5013, 0.2889], ["Ga", 0.7213, 0.3671, 0.7824], ["O", 0.116, 0.0845, 0.5773], ["Si", 0.6355, 0.0169, 0.4554], ["O", 0.1808, 0.2074, 0.7645], ["Si", 0.3102, 0.2515, 0.3204], ["O", 0.9322, 0.9222, 0.3353], ["O", 0.2473, 0.6487, 0.8073], ["O", 0.5554, 0.0857, 0.4793], ["O", 0.9458, 0.8937, 0.5035], ["O", 0.4692, 0.3265, 0.3052], ["O", 0.2119, 0.0036, 0.7552], ["Si", 0.5195, 0.357, 0.6012], ["Si", 0.9769, 0.695, 0.6143], ["O", 0.782, 0.2155, 0.5628], ["Si", 0.8484, 0.9374, 0.2899], ["O", 0.6721, 0.3467, 0.7178], ["O", 0.6899, 0.3384, 0.2096], ["Ga", 0.6147, 0.1247, 0.6038], ["Ga", 0.3586, 0.6493, 0.7577], ["Ga", 0.5997, 0.4655, 0.4142], ["O", 0.8208, 0.001, 0.571], ["O", 0.6785, 0.5191, 0.2642], ["O", 0.442, 0.0107, 0.5867], ["O", 0.5237, 0.2631, 0.9088], ["O", 0.678, 0.7532, 0.5323], ["Si", 0.4427, 0.2245, 0.8552], ["Ga", 0.0803, 0.0501, 0.3731], ["Si", 0.6747, 0.8571, 0.5712], ["O", 0.3051, 0.3577, 0.362], ["Si", 0.5519, 0.3793, 0.7096], ["O", 0.6586, 0.0546, 0.3948], ["O", 0.3801, 0.7599, 0.614], ["O", 0.0748, 0.3509, 0.7989], ["Si", 0.1614, 0.3496, 0.3762], ["O", 0.6227, 0.2953, 0.59], ["Si", 0.8182, 0.1114, 0.6833], ["Ga", 0.1378, 0.2613, 0.4833], ["O", 0.551, 0.5878, 0.8824], ["O", 0.9441, 0.2392, 0.6545], ["O", 0.7854, 0.5925, 0.4346], ["Ga", 0.7932, 0.824, 0.6668], ["Si", 0.7209, 0.6342, 0.7607], ["O", 0.1776, 0.1143, 0.6725], ["O", 0.0288, 0.5335, 0.7344], ["Si", 0.8851, 0.5329, 0.4547], ["Ga", 0.8334, 0.6779, 0.2714], ["O", 0.1088, 0.1061, 0.4451], ["O", 0.7243, 0.9514, 0.3161], ["O", 0.8172, 0.5766, 0.7871], ["Ga", 0.8531, 0.7491, 0.3862], ["O", 0.3383, 0.4796, 0.784], ["O", 0.7898, 0.8038, 0.2569], ["O", 0.0635, 0.699, 0.6615], ["O", 0.092, 0.06, 0.8623], ["O", 0.8564, 0.9937, 0.6851], ["Ga", 0.9982, 0.9125, 0.5677], ["O", 0.1772, 0.3901, 0.7085], ["Ga", 0.6071, 0.2565, 0.4658], ["O", 0.2763, 0.5178, 0.8821], ["Ga", 0.1566, 0.7822, 0.5124], ["Si", 0.9212, 0.6651, 0.8362], ["O", 0.5249, 0.5549, 0.4622], ["O", 0.0093, 0.633, 0.4874], ["Si", 0.8542, 0.1335, 0.5362], ["O", 0.4679, 0.7495, 0.3407], ["Ga", 0.7986, 0.3903, 0.5614], ["O", 0.3673, 0.2357, 0.6037], ["O", 0.0084, 0.2352, 0.5275], ["Si", 0.702, 0.6921, 0.866], ["O", 0.2322, 0.2459, 0.2698], ["O", 0.7794, 0.0731, 0.4827], ["O", 0.0033, 0.8272, 0.8267], ["O", 0.196, 0.9422, 0.4838], ["Si", 0.2115, 0.1878, 0.6185], ["Ga", 0.6567, 0.193, 0.3579], ["O", 0.9879, 0.7036, 0.2377], ["O", 0.6752, 0.0652, 0.6537], ["Ga", 0.471, 0.7663, 0.6671], ["O", 0.0537, 0.3659, 0.2559], ["Si", 0.4579, 0.4276, 0.5028], ["O", 0.578, 0.502, 0.7472], ["O", 0.7738, 0.8408, 0.891], ["O", 0.3021, 0.3555, 0.5123], ["O", 0.8799, 0.5454, 0.5937], ["O", 0.3381, 0.0626, 0.8525], ["Si", 0.1926, 0.3528, 0.7644], ["Ga", 0.0461, 0.5098, 0.7999], ["Ga", 0.884, 0.2132, 0.7967], ["Ga", 0.6088, 0.9733, 0.2709], ["O", 0.7348, 0.1122, 0.2283], ["O", 0.1451, 0.4618, 0.3455], ["O", 0.5213, 0.7408, 0.7265], ["O", 0.5703, 0.9029, 0.551], ["O", 0.9238, 0.4762, 0.407], ["O", 0.8053, 0.1573, 0.7379], ["Si", 0.1186, 0.6049, 0.6866], ["Ga", 0.6204, 0.8597, 0.3748], ["O", 0.0804, 0.7988, 0.5719], ["O", 0.8031, 0.6311, 0.8776], ["Ga", 0.0672, 0.2234, 0.2773], ["O", 0.2472, 0.1062, 0.3471], ["O", 0.0205, 0.8769, 0.411], ["O", 0.1905, 0.3189, 0.6199], ["O", 0.5775, 0.1044, 0.2985], ["O", 0.7017, 0.7172, 0.8057], ["Si", 0.5555, 0.4915, 0.3013], ["O", 0.6259, 0.301, 0.3993], ["H", 0.0223, 0.6462, 0.2596], ["H", 0.6724, 0.4059, 0.2251], ["H", 0.821, 0.1111, 0.2304], ["H", 0.9823, 0.6804, 0.2025], ["H", 0.6172, 0.3301, 0.9045], ["H", 0.1511, 0.158, 0.8632], ["H", 0.2664, 0.6182, 0.8394], ["H", 0.3154, 0.564, 0.9127]]}, "structure_after_r2scan": {"lattice_angstrom": [[11.424, 0.0, 0.0], [-5.712, 9.894, 0.0], [0.0, 0.0, 26.978]], "sites_fractional": [["W", 0.1244, 0.5799, 0.0588], ["Se", 0.7885, 0.2468, 0.996], ["Se", 0.7915, 0.2473, 0.1193], ["W", 0.29, 0.9128, 0.0594], ["Se", 0.9573, 0.5805, 0.9969], ["Se", 0.9569, 0.5796, 0.12], ["W", 0.1239, 0.0802, 0.0582], ["Se", 0.7896, 0.7451, 0.9975], ["Se", 0.7907, 0.7474, 0.1213], ["W", 0.2896, 0.4125, 0.059], ["Se", 0.956, 0.0784, 0.9957], ["Se", 0.957, 0.081, 0.1197], ["W", 0.4567, 0.7468, 0.0595], ["Se", 0.1245, 0.4141, 0.9964], ["Se", 0.1221, 0.4116, 0.1205], ["W", 0.4567, 0.2463, 0.059], ["Se", 0.124, 0.9127, 0.9967], ["Se", 0.1236, 0.9147, 0.1208], ["W", 0.6233, 0.5806, 0.0597], ["Se", 0.2915, 0.247, 0.9965], ["Se", 0.2895, 0.2457, 0.1207], ["W", 0.7897, 0.9126, 0.0585], ["Se", 0.4567, 0.5802, 0.9978], ["Se", 0.4556, 0.5793, 0.1215], ["W", 0.6235, 0.0794, 0.0587], ["Se", 0.2907, 0.747, 0.9972], ["Se", 0.2898, 0.7461, 0.1214], ["W", 0.7896, 0.4135, 0.0587], ["Se", 0.4555, 0.0783, 0.9975], ["Se", 0.4577, 0.08, 0.1212], ["W", 0.9572, 0.7474, 0.0589], ["Se", 0.6231, 0.4153, 0.9978], ["Se", 0.6231, 0.4132, 0.1209], ["W", 0.9567, 0.2468, 0.0574], ["Se", 0.6225, 0.9122, 0.9968], ["Se", 0.6243, 0.9137, 0.1209], ["O", 0.7354, 0.8124, 0.4076], ["O", 0.6458, 0.8058, 0.6279], ["O", 0.4076, 0.2697, 0.7164], ["O", 0.0092, 0.5947, 0.8502], ["O", 0.7869, 0.4159, 0.4923], ["Ga", 0.6426, 0.7582, 0.4682], ["O", 0.8576, 0.3612, 0.805], ["Ga", 0.4, 0.4812, 0.8562], ["O", 0.2866, 0.7031, 0.7041], ["O", 0.561, 0.3025, 0.8138], ["Si", 0.4468, 0.6989, 0.2856], ["Si", 0.1111, 0.3762, 0.6581], ["Si", 0.4258, 0.8836, 0.5704], ["O", 0.3527, 0.3056, 0.8586], ["O", 0.0566, 0.5949, 0.2951], ["O", 0.6215, 0.5673, 0.3568], ["Ga", 0.7693, 0.2788, 0.2579], ["O", 0.1369, 0.3771, 0.4346], ["Ga", 0.9273, 0.5279, 0.3443], ["O", 0.9026, 0.7998, 0.6188], ["O", 0.552, 0.4716, 0.5532], ["O", 0.2885, 0.6187, 0.2692], ["O", 0.5125, 0.3526, 0.4661], ["O", 0.8222, 0.3486, 0.3222], ["O", 0.324, 0.8124, 0.5254], ["O", 0.8689, 0.1372, 0.8583], ["O", 0.9449, 0.0772, 0.2559], ["O", 0.8067, 0.7303, 0.7135], ["O", 0.8921, 0.6713, 0.3352], ["Si", 0.2513, 0.1533, 0.7251], ["O", 0.571, 0.8693, 0.4465], ["Ga", 0.9114, 0.0147, 0.8721], ["Si", 0.0751, 0.9677, 0.4666], ["O", 0.1139, 0.5149, 0.6431], ["O", 0.0556, 0.214, 0.3527], ["O", 0.517, 0.8253, 0.2468], ["Ga", 0.1763, 0.9846, 0.8172], ["O", 0.5687, 0.4554, 0.6522], ["O", 0.4931, 0.5857, 0.28], ["Si", 0.141, 0.5162, 0.2901], ["Ga", 0.7199, 0.3768, 0.782], ["O", 0.1246, 0.1016, 0.575], ["Si", 0.6436, 0.0338, 0.4548], ["O", 0.1855, 0.2193, 0.7627], ["Si", 0.3176, 0.27, 0.3237], ["O", 0.9385, 0.9351, 0.3377], ["O", 0.2484, 0.6555, 0.8071], ["O", 0.5637, 0.1026, 0.479], ["O", 0.95, 0.9049, 0.5046], ["O", 0.4762, 0.3423, 0.3093], ["O", 0.2201, 0.017, 0.7516], ["Si", 0.5271, 0.3739, 0.6008], ["Si", 0.9847, 0.7102, 0.6141], ["O", 0.7895, 0.2299, 0.5645], ["Si", 0.8572, 0.9486, 0.2909], ["O", 0.6735, 0.3576, 0.7166], ["O", 0.7759, 0.3936, 0.2131], ["Ga", 0.6265, 0.1431, 0.6082], ["Ga", 0.3625, 0.6578, 0.7587], ["Ga", 0.6121, 0.4832, 0.4136], ["O", 0.8285, 0.0147, 0.5704], ["O", 0.6851, 0.5265, 0.2645], ["O", 0.4539, 0.0285, 0.5913], ["O", 0.5239, 0.2471, 0.9076], ["O", 0.6809, 0.7668, 0.5326], ["Si", 0.4439, 0.2303, 0.8552], ["Ga", 0.0863, 0.0651, 0.3749], ["Si", 0.6811, 0.8718, 0.5718], ["O", 0.3106, 0.371, 0.3672], ["Si", 0.5573, 0.3959, 0.7087], ["O", 0.6675, 0.0714, 0.3943], ["O", 0.3869, 0.7728, 0.6136], ["O", 0.0794, 0.3603, 0.7977], ["Si", 0.1661, 0.3642, 0.3785], ["O", 0.6306, 0.3114, 0.5912], ["Si", 0.831, 0.1207, 0.6868], ["Ga", 0.1443, 0.2769, 0.4846], ["O", 0.5637, 0.6023, 0.8808], ["O", 0.9555, 0.2619, 0.6645], ["O", 0.7953, 0.6094, 0.435], ["Ga", 0.7978, 0.8333, 0.6668], ["Si", 0.7297, 0.6481, 0.7613], ["O", 0.1832, 0.1273, 0.6704], ["O", 0.0355, 0.5477, 0.7342], ["Si", 0.8956, 0.5521, 0.456], ["Ga", 0.8399, 0.6854, 0.2703], ["O", 0.1121, 0.1202, 0.4468], ["O", 0.7341, 0.9668, 0.3158], ["O", 0.8181, 0.5821, 0.7877], ["Ga", 0.8624, 0.7663, 0.3852], ["O", 0.3467, 0.4904, 0.7866], ["O", 0.7961, 0.8126, 0.2596], ["O", 0.0711, 0.7149, 0.6616], ["O", 0.0881, 0.0634, 0.8585], ["O", 0.8748, 0.0092, 0.6765], ["Ga", 0.0041, 0.9283, 0.5687], ["O", 0.1996, 0.4164, 0.7096], ["Ga", 0.618, 0.2733, 0.4644], ["O", 0.2853, 0.5339, 0.8817], ["Ga", 0.1662, 0.8017, 0.5135], ["Si", 0.929, 0.6698, 0.8361], ["O", 0.5348, 0.5715, 0.4617], ["O", 0.0172, 0.6517, 0.4899], ["Si", 0.8605, 0.1483, 0.5366], ["O", 0.4765, 0.7611, 0.3417], ["Ga", 0.8052, 0.4044, 0.5616], ["O", 0.3739, 0.2543, 0.6025], ["O", 0.0151, 0.2515, 0.5287], ["Si", 0.7146, 0.711, 0.8659], ["O", 0.2429, 0.2742, 0.2736], ["O", 0.7873, 0.0912, 0.4827], ["O", 0.0228, 0.8231, 0.8195], ["O", 0.2034, 0.961, 0.4855], ["Si", 0.2173, 0.2035, 0.6173], ["Ga", 0.6731, 0.2133, 0.3562], ["O", 0.9859, 0.7033, 0.2327], ["O", 0.6904, 0.0869, 0.6578], ["Ga", 0.4702, 0.7737, 0.668], ["O", 0.049, 0.3761, 0.2596], ["Si", 0.4679, 0.4436, 0.5017], ["O", 0.5854, 0.5184, 0.7466], ["O", 0.7769, 0.8577, 0.8919], ["O", 0.3115, 0.3701, 0.5112], ["O", 0.8896, 0.5601, 0.5933], ["O", 0.3369, 0.0709, 0.8484], ["Si", 0.2027, 0.3666, 0.7654], ["Ga", 0.0482, 0.5154, 0.7993], ["Ga", 0.8887, 0.2202, 0.8008], ["Ga", 0.6219, 0.9919, 0.2686], ["O", 0.756, 0.1243, 0.2269], ["O", 0.1548, 0.4773, 0.3468], ["O", 0.5241, 0.7461, 0.7261], ["O", 0.5797, 0.9221, 0.5524], ["O", 0.9406, 0.4998, 0.4088], ["O", 0.8124, 0.1309, 0.7451], ["Si", 0.1261, 0.6215, 0.6871], ["Ga", 0.6297, 0.876, 0.3743], ["O", 0.0902, 0.8172, 0.5731], ["O", 0.8192, 0.6553, 0.8777], ["Ga", 0.0731, 0.2379, 0.2794], ["O", 0.2515, 0.1212, 0.348], ["O", 0.0282, 0.8914, 0.4126], ["O", 0.1926, 0.3322, 0.6204], ["O", 0.6064, 0.1332, 0.295], ["O", 0.7166, 0.7363, 0.8054], ["Si", 0.5653, 0.5058, 0.3017], ["O", 0.6393, 0.3195, 0.3982], ["H", 0.0281, 0.6597, 0.2557], ["H", 0.7238, 0.4337, 0.2259], ["H", 0.8367, 0.1143, 0.2248], ["H", 0.9644, 0.6565, 0.2006], ["H", 0.6191, 0.3102, 0.905], ["H", 0.1563, 0.158, 0.8648], ["H", 0.2687, 0.6259, 0.8396], ["H", 0.317, 0.5795, 0.913]]}, "definitions": "The barrier for holes is the channel's valence edge less the insulator's, and that for electrons is the insulator's conduction edge less the channel's. By our own rule, the glass's valence edge passes over one filled level for every 20 anions, which in oxides usually puts it 0.2 to 0.7 eV under the highest, and with nitrogen can put it further. Its conduction edge passes over up to as many empty levels that are spread over fewer than ten atoms.", "run_times": ["r²SCAN and HSE06 on the channel in our DFT code, 2 runs (3 to 12 atoms): 24 to 45 s each on 16 vCPUs (AMD EPYC, Intel Xeon).", "melt, quench and vibrations of the glass with PET-MAD, 6 runs (121 atoms): 2,472 to 2,570 s each on 4 vCPUs (AMD EPYC).", "r²SCAN relaxation of the glass in our DFT code, 6 runs (121 atoms): 271 to 536 s each on 16 vCPUs (AMD EPYC, Intel Xeon).", "levels of the glass in our DFT code, once with HSE06 and twice with dielectric-dependent PBE0, 6 runs (121 atoms): 306 to 722 s each on 16 vCPUs (AMD EPYC).", "melt and quench of the film with PET-MAD, 16 runs (155 atoms): 1,133 to 2,859 s each on 4 vCPUs (AMD EPYC, Intel Xeon).", "relaxation of the sheet on the film with PET-MAD and D3, 16 runs (191 atoms): 289 to 915 s each on 4 vCPUs (AMD EPYC, Intel Xeon).", "r²SCAN+rVV10 relaxation of the stack in our DFT code, 16 runs (191 atoms): 80 to 355 s each on 16 vCPUs (AMD EPYC, Intel Xeon)."]}